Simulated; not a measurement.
{"formula": "Pd3Sn", "space_group": "Pm-3m", "property": "relaxed structure and ground state", "method": {"name": "B3LYP", "program": "dft", "in_general": "The crystal is relaxed with density functional theory in a plane-wave PAW code, using B3LYP, a hybrid functional that was fitted to molecules, with a fifth of exact exchange, with spin. DFT starts from a learned potential's guess (PET-MAD or PET-OMat) where that lies near the starting structure, and from the starting structure too where the guess goes far. A few collinear magnetic orders are tried wherever a moment survives, and the relaxation keeps the starting symmetry unless such an order lowers it. All this is at 0 K, for perfectly ordered crystals, without zero-point energy, spin–orbit coupling, a Hubbard U or long-range dispersion forces. Here r²SCAN relaxes each crystal first and searches its magnetic orders. B3LYP then relaxes it again on a coarser k-mesh, and its energy is corrected to the usual mesh by the change that r²SCAN shows between the two. In HSE06, where we tested it, that leaves an error of about 2 meV per atom in an insulator, and up to 20 in a metal. Where both functionals give a crystal no moments and a gap of over 0.15 eV, and r²SCAN shows that the coarser mesh displaces its structure, that is corrected in the same way."}, "notes": ["B3LYP began from r²SCAN's result, and ran on a coarser k-mesh. Its energy is corrected to the usual mesh by the change that r²SCAN shows between the two, which in a metal leaves it uncertain by 5 to 20 meV per atom."], "structure": {"cell": {"a": 4.077}, "sites": [["Pd", "3c", 0, 0.5, 0.5], ["Sn", "1a", 0, 0, 0]], "relaxed_in": "B3LYP", "starting_structure": "a measured one from the Crystallography Open Database", "before_relaxation": {"space_group": "Pm-3m", "cell": {"a": 3.967}, "sites": [["Pd", "3c", 0, 0.5, 0.5], ["Sn", "1a", 0, 0, 0]]}}, "values": {"volume_Å3_per_atom": 16.94, "density_g_per_cm3": 10.73, "formation_energy_eV_per_atom": -0.517, "band_gap_eV": 0.0, "magnetic_order": "none"}, "measured": ["Measured at an unlisted temperature: a = 3.967 Å (Shelton et al., The Canadian Mineralogist 19, 599, 1981; COD 9004160). The relaxed volume is 8.6% larger."], "notes_on_the_results": {"notes": ["Relaxed Pd₃Sn: space group Pm-3m, 4 atoms in the primitive cell, 16.94 Å³ per atom, 10.73 g/cm³", "Neighbours: Pd has 8 Pd at 2.88 Å and 4 Sn at 2.88 Å [cuboctahedron]. Sn has 12 Pd at 2.88 Å [cuboctahedron].", "Formation energy: −0.517 eV per atom, from fcc Pd (space group Fm-3m, ferromagnetic in the lowest state that our search found in B3LYP, unlike the real metal) and grey Sn (space group Fd-3m).", "Magnetism: no moments. No lower state with moments came from a search in r²SCAN, or from a start with high spins in B3LYP.", "r²SCAN had relaxed the crystal to 16.02 Å³ per atom.", "Band gap (B3LYP): none, so it is a metal."]}, "run_times": {"this_calculation": ["r²SCAN single point, 6 runs (4 atoms): from 3 s (500 k-points, spin-polarised, light settings) to 9 s (3,456 k-points) on 4 vCPUs, summing to 30 s.", "r²SCAN relaxation (4 atoms, 9×9×9 k-mesh, 4 steps): 4 s on 4 vCPUs (AMD EPYC 9R45).", "r²SCAN relaxation (4 atoms, 3,456 k-points, 4 steps): 7 s on 16 vCPUs (Intel Xeon).", "B3LYP single point, 3 runs (4 atoms, 500 k-points): from 41 s to 2.1 min (spin-polarised) on 16 vCPUs, summing to 3.9 min.", "B3LYP relaxation (4 atoms, 500 k-points, 5 steps): 2.8 min on 16 vCPUs (Intel Xeon).", "Together these used 1.9 vCPU-hours."]}}